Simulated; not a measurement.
{"formula": "VMnAl", "space_group": "P3m1", "property": "magnetocrystalline anisotropy and orbital moments", "method": {"name": "r²SCAN with spin–orbit coupling, in the projected form, by second variation, summed by tetrahedra", "program": "dft", "known_error": "On 20 ferromagnetic metals in our tests, given their measured structures and orders, it had the measured easy direction for 16 and the anisotropy constant within a factor of two for 10, but another order can reverse its sign. r²SCAN has no unique form for spins that can tilt. On 60 random magnets with small cells, in the DFT code but with smearing, older PAW data and coarser k-meshes, the spin–orbit part in its multicollinear form, which we trust less, differed from the projected form's by a median of 21%, and had the other sign for 6. In the projected form, second variation came within 10% of self-consistent runs for 56 of the 58 of those that had both."}, "notes": ["In the calculated order, spins are opposed in all of the Mn–V pairs at 2.54 Å and in all of the Mn–Mn pairs at 2.64 Å. The real crystal's pattern can be another.", "The anisotropy is for 0 K, and includes the dipolar energy. We haven't tested the orbital moments against measurements.", "The remaining notes are on the crystal's structure and ground state.", "r²SCAN can give a metal moments that are too large, or that the real one lacks, and can choose the wrong order.", "r²SCAN's large moments on V made several metals' volumes over 5% too large in our tests."], "structure": {"cell": {"a": 4.244, "c": 2.638}, "sites": [["V", "1a", 0, 0, 0], ["Mn", "1b", "1/3", "2/3", 0.2546], ["Al", "1c", "2/3", "1/3", 0.5919]], "relaxed_in": "r²SCAN", "starting_structure": "a calculated one from the Alexandria database"}, "values": {"anisotropy_constant_MJ_per_m3": -0.19, "anisotropy_energy_meV_per_magnetic_atom": -0.024, "easy_plane_at_right_angles_to": "c", "direction_is_clear_of_the_k_point_error": true, "orbital_moments_μB": {"spins along c": {"V": -0.017, "Mn": 0.013}, "spins along a": {"V": -0.017, "Mn": 0.01}}}, "ground_state": {"method": "r²SCAN", "program": "dft", "energy_above_hull_meV_per_atom": null, "magnetic_order": "antiferromagnetic"}, "notes_on_the_results": {"notes": ["Spin–orbit coupling is added to the collinear state by second variation. In r²SCAN the spin moments within atomic spheres are V ±1.68, Mn ±2.90 μB. The magnetic atoms are taken to be those of V and Mn.", "The spins lie in the plane at right angles to c. Along c they cost 0.0245 meV per magnetic atom more, so K = −0.191 MJ/m³, to within about 0.007 from the k-points and how they are summed.", "In meV per magnetic atom, the energy along a less that along c is made of −0.0070 from spin–orbit coupling in second variation with smearing, +0.0001 from removing the smearing and −0.0176 from the dipolar fields between the atoms (without a sample's shape). Half the change in each element's spin–orbit energy is V −0.0039, Mn −0.0002, Al −0.0024. That splits what two elements cause together equally between them, and would add up to the first part if second order were exact.", "Orbital moments are means over a site's atoms, projected on orthogonalised (Löwdin) atomic orbitals, in second variation, and positive where parallel to the atom's spin.", "The dipolar part is summed over the spin density of the run without spin–orbit coupling. It leaves out each atom's field on itself, taking an atom to be all the points that lie nearest to it. With touching spheres as the atoms, it would be −0.0171 meV per magnetic atom, in place of −0.0176.", "In its projected form, r²SCAN sees the spin density only along the direction that is being tested, so a tilt of the spins away from that direction has no exchange field.", "The finest k-mesh has 4,200 points. The directions' energies are summed on it by tetrahedra, which have no smearing but converge more slowly with the k-mesh. The density, the spin and orbital moments and the elements' shares have a Gaussian smearing of 0.1 eV. The PAW data and the cutoff, of 528 eV, are the defaults of the DFT code.", "The remaining notes are on the crystal's structure and ground state.", "The energy above the hull isn't given."]}, "run_times": {"this_property": ["r²SCAN single point (6 atoms, 525 k-points, spin-polarised): 8 s on 4 vCPUs (Intel Xeon).", "NumPy and SciPy, dipolar sum over the spin density: 2 s on 4 vCPUs (Intel Xeon).", "r²SCAN single point with force-theorem magnetic anisotropy, continued from the converged state (6 atoms, 525 k-points, 4,200-point k-mesh for the non-self-consistent bands, spin-polarised): 1.8 min on 4 vCPUs (Intel Xeon).", "Together these used 7.7 vCPU-minutes."]}}